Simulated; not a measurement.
{"property": "capture of carriers at a defect's level", "host": "α-quartz SiO₂", "formula": "SiO2", "space_group": "P3_221", "defect": "Ga on a site of Si next to S on a site of O", "symbol": "Ga_Si–S_O", "level": "(+2/+1)", "method": "Every value is calculated by DFT, and not measured, in our plane-wave PAW DFT code. Each is under its method's name: the screened hybrid HSE06; DD-r²SCAN, which is r²SCAN with a share of 1/ε∞ = 0.417 of unscreened exact exchange; the middle-range hybrid HISS; or plain r²SCAN, whose gap is too narrow. The cell has 144 sites, on r²SCAN's lattice, with one mean-value k-point and smooth cutoffs centred on 510 eV (HSE06 and HISS) and 540 eV (DD-r²SCAN and r²SCAN). Each charge's start came from a search of many sites, shapes and spins in r²SCAN and HSE06, on an earlier build. HSE06 relaxed those starts. To find two states that a downhill path joins, one charge's structure is then given the other charge and relaxed. Each method relaxed both states at those spins, and followed each along the line through the minima, with closed shells kept unpolarised. Lower electronic states were searched for at both minima's structures, and not at the other points. The points take a looser SCF tolerance than the default, which moved a test's energy by under 0.2 meV. Where the carrier leaves its orbital on the defect, the difference of the two curves is extended as a straight line. Levels have Kumagai and Oba's correction (Phys. Rev. B 89, 195205), and count from that method's own band edges. The ions beyond the cell are added, as a second vibration that a point charge displaces, to the relaxation energies, Huang–Rhys factors, light, barriers and cross-sections. Cross-sections follow Alkauskas, Yan and Van de Walle (Phys. Rev. B 90, 075202), on each method's anharmonic curves. All take HSE06's electron–phonon coupling with the bands within 26 meV of the edge, uncorrected for the cell's charge, and a point charge's Sommerfeld factor at HSE06's harmonic mean mass. That analysis is by our own code. There is no spin–orbit coupling, dispersion term, vibrational entropy or narrowing of the gap by vibrations.", "lab_check": {"result": "This kind missed most of the marks that were set before it was compared with measurements. Only its levels passed. The figures are HSE06's, mostly for Si, Ge and GaN, and no gate oxide or silicon nitride was checked.", "levels": "Passed in HSE06 and DD-r²SCAN, and missed in the other two. 55 of 57 were found, and missed by 0.13 eV on average (10% of the gap), and by up to 0.67. DD-r²SCAN's missed by 0.13, HISS's by 0.18 and r²SCAN's by 0.28. Differences within a host missed by 0.14 eV, which is 90% of their mean size, though those over 0.2 eV had the right sign in 93% of pairs. The only three in oxides (Ga₂O₃ and ZnO) were all about 0.4 eV too shallow (34 to 71% of their depth). HSE06's gaps of GaN and AlN are 8% too narrow, and the other hybrids' 5 to 16% too wide. Oxides' gaps may be further off.", "relaxation_energies": "Missed. 20 were too large by 0.17 eV on average (53% of the measured mean), as an offset and not a factor, and the other hybrids' were larger still. In GaN about 0.07 eV of that comes from how the measured ones are defined. Changes within a host were good to 28%, and those over 0.1 eV had the right sign in 96% of pairs. Ten phonon energies were 37% too low, largely as they leave out the ions beyond the cell.", "light": "Missed. All 16 energies were too low, by 0.45 eV on average (17%; DD-r²SCAN's missed by 12% and HISS's by 11%) and by up to 1.3 in ZnO, though changes over 0.2 eV within a host all had the right sign. Ten widths in GaN were within 11% on average, but their order was unreliable.", "cross_sections": "Missed badly. 30 of 44 got a value. The 16 that release under three times their relaxation energy were off by a median factor of 10, and by up to 10⁵. The other 14 were off by a median factor of about 6,000, and by up to 10¹⁰ or more, nearly all too low, as were all 7 at attractive centres.", "barriers": "Missed. The cross-sections' own had a value for only 11, which missed by 0.02 eV on average, or as much as their size. Of the 16 classical barriers on the curves, 8 were under 0.1 eV, and the rest were 0.12 to 2.3 eV. So a high barrier or a small cross-section here doesn't show that the real capture is slow."}, "known_error": "A random sample, of 69 levels of 25 defects, was repeated in HSE06 in a cell about twice as large, at one k-point. In gaps over 2 eV the levels moved by 0.3% of the gap on average, the relaxation energies by 1.5% of their mean and the barriers by 5% of theirs. In narrower gaps those were 1.3%, 7% and 27%, the last mostly in a few cases. Cross-sections typically moved under twofold, but at worst by over 10⁵ (in Ge). By the later, fuller set of those repeats, about one in nine distances between the minima, and one in seven Huang–Rhys factors, moved by 10% or more. Searching 26 crossings in all coordinates changed their barriers by about 20% of their mean, and lowered 5 by over 0.1 eV. In a small cell, VASP's HSE06 repeated 172 sums of the two relaxation energies to 0.3% of their mean in the wider gaps, and to 0.5% in the narrower. In one more it ended in another electronic state, and was 55% higher. A barrier that rests on an extended curve is rough. Searching 61 defects again, with three times the random moves, found a lower state at 7 of their 183 stable charges (4%).", "definitions": "Q is the mass-weighted distance along the straight line from the higher charge's minimum (x = 0) to the lower's (x = 1). A charge's relaxation energy is its energy at the other's structure above its own minimum. Its phonon energy is from the cell's curvature along Q about that minimum, and its Huang–Rhys factor counts the phonons in its relaxation. A barrier on the curves is the least classical energy at which the two states meet, with the carrier at its band's edge. Tunnelling or a crossing off the line can make a real activation energy far lower, and a repulsive centre's field adds to it. Marcus's is (released − λ)²/4λ, for the mean relaxation energy λ, where the two are within twofold. A capture is inverted if it releases more than the final charge's relaxation energy. Light's energies are vertical ones, between the level and that band's edge. They're given where they lie in the gap and both charges keep the carrier on the defect, and don't show that it glows. A width is at half height, for a Gaussian. It takes one vibration along the line for all those in the cell, and so is narrower than they would give wherever soft and stiff ones both take part. A cross-section is for direct capture by many phonons alone, into one final structure, and is the coefficient over √(3kT/m), with the density-of-states mass. It leaves out capture through excited or hydrogen-like states, other vibrations, Auger capture and light, so a real one can be far larger. The carrier is taken to be in its band, though many oxides trap holes by themselves. A host's atom between the sites, with an empty site beside it, has sometimes just swung aside by about 1 Å, with its bonds whole. A small v is a vacancy.", "notes_with_values_in_HSE06_unless_they_name_another_method": ["Some of these results are doubtful; see the notes after them."], "band_gap_eV": {"HSE06": 7.82, "DD-r²SCAN": 10.58, "HISS": 8.97, "r²SCAN": 6.61}, "level_above_valence_band_eV": {"HSE06": 1.28, "DD-r²SCAN": 3.01, "HISS": 1.95, "r²SCAN": 0.44}, "distance_between_the_minima_u½Å": {"HSE06": 8.13, "DD-r²SCAN": 8.09, "HISS": 8.13, "r²SCAN": 8.15}, "longest_move_of_an_atom_Å": {"HSE06": 0.75, "DD-r²SCAN": 0.74, "HISS": 0.74, "r²SCAN": 0.76}, "part_of_each_relaxation_energy_from_ions_beyond_the_cell_eV": 0.33, "states": [{"charge": 2, "net_spin_μB": 1, "structure_in_HSE06": "One S lies between the sites, with 1 O at 1.57 Å and 1 Si at 2.33 Å. One Ga lies between the sites, with 4 O at 1.74 to 2.06 Å. A 2-fold site of O is empty, 1.09 Å from the S and 2.88 Å from the Ga. A 4-fold site of Si is empty, 1.64 Å from the S and 2.03 Å from the Ga. The two empty sites are 1.62 Å apart. Those two atoms are 3.40 Å apart.", "relaxation_is_a_rough_one_from_an_extended_curve_in": "r²SCAN", "relaxation_energy_eV": {"HSE06": 2.08, "DD-r²SCAN": 2.54, "HISS": 2.43, "r²SCAN": 1.85}, "phonon_energy_meV": {"HSE06": 32, "DD-r²SCAN": 32, "HISS": 32, "r²SCAN": 31}, "Huang_Rhys_factor": {"HSE06": 57.0, "DD-r²SCAN": 71.0, "HISS": 67.0, "r²SCAN": 51.0}}, {"charge": 1, "net_spin_μB": 0, "structure_in_HSE06": "One S lies 0.77 Å from a 2-fold site of O, with 1 O at 1.63 Å, 1 Si at 2.25 Å and 1 Ga at 2.34 Å. One Ga lies between the sites, with 3 O at 1.74 to 2.06 Å and 1 S at 2.34 Å. A 4-fold site of Si is empty, 1.42 Å from the S and 1.40 Å from the Ga. Those two atoms are 2.34 Å apart.", "relaxation_energy_eV": {"HSE06": 2.0, "DD-r²SCAN": 2.02, "HISS": 2.03, "r²SCAN": 1.98}, "phonon_energy_meV": {"HSE06": 34, "DD-r²SCAN": 35, "HISS": 35, "r²SCAN": 34}, "Huang_Rhys_factor": {"HSE06": 51.0, "DD-r²SCAN": 51.0, "HISS": 51.0, "r²SCAN": 51.0}}], "electron_capture": {"reaction": "Ga_Si–S_O(+2) + e⁻ → Ga_Si–S_O(+1)", "centre": "attractive", "energy_released_eV": {"HSE06": 6.55, "DD-r²SCAN": 7.57, "HISS": 7.02, "r²SCAN": 6.16}, "barrier_on_the_curves_eV": {"HSE06": "over 2.5", "DD-r²SCAN": "over 2.5", "HISS": "over 2.5", "r²SCAN": "over 2.5"}, "Marcus's_barrier_eV": {"HSE06": 2.49, "DD-r²SCAN": "over 2.5", "HISS": "over 2.5", "r²SCAN": 2.35}, "emitted_light_eV": {"HSE06": 4.55, "DD-r²SCAN": 5.55, "HISS": 4.99, "r²SCAN": 4.18}, "its_width_at_0_K_eV": {"HSE06": 0.51, "DD-r²SCAN": 0.51, "HISS": 0.51, "r²SCAN": 0.51}, "absorbed_light_that_frees_the_carrier_eV": {"DD-r²SCAN": 10.11}, "doubts_on_the_cross_section": "In HSE06 the capture releases over three times its relaxation energy, where one vibration gives far too little, and other routes usually take over. An attractive centre often captures much faster through its hydrogen-like states.", "direct_multiphonon_cross_section_at_300_K_cm²": {"HSE06": "under 1e-24", "DD-r²SCAN": "under 1e-24", "HISS": "under 1e-24", "r²SCAN": "under 1e-24"}, "in_HSE06": {"coupling_eV_per_u½Å": 0.0016, "coupling_taken_at": "Ga_Si–S_O(+2)", "Sommerfeld_factor_at_300_K": 51.0}}, "hole_capture": {"reaction": "Ga_Si–S_O(+1) + h⁺ → Ga_Si–S_O(+2)", "centre": "repulsive", "energy_released_eV": {"HSE06": 1.28, "DD-r²SCAN": 3.01, "HISS": 1.95, "r²SCAN": 0.44}, "barrier_rests_on_an_extended_curve_in": "DD-r²SCAN", "barrier_on_the_curves_eV": {"DD-r²SCAN": 0.08, "HISS": 0.08}, "Marcus's_barrier_eV": {"HSE06": 0.07, "DD-r²SCAN": 0.06, "HISS": 0.01, "r²SCAN": 0.28}, "emitted_light_eV": {"DD-r²SCAN": 0.47}, "absorbed_light_that_frees_the_carrier_eV": {"HSE06": 3.28, "DD-r²SCAN": 5.03, "HISS": 3.98, "r²SCAN": 2.42}, "doubts_on_the_cross_section": "A point charge overstates the repulsion of so heavy or weakly screened a carrier.", "direct_multiphonon_cross_section_at_300_K_cm²": {"HSE06": "under 1e-24", "DD-r²SCAN": 1.3e-24, "HISS": 1e-24, "r²SCAN": "under 1e-24"}, "in_HSE06": {"coupling_eV_per_u½Å": 0.0073, "coupling_taken_at": "Ga_Si–S_O(+2)", "Sommerfeld_factor_at_300_K": 4.2e-10}}, "agreement_between_methods": {"the_level_lies": {"in the gap's lower half": "HSE06, DD-r²SCAN, HISS and r²SCAN"}, "the_lower_barrier_on_the_curves_is": {"the hole's": "HSE06, DD-r²SCAN, HISS and r²SCAN"}, "the_electron's_capture_is": {"inverted": "HSE06, DD-r²SCAN, HISS and r²SCAN"}, "the_hole's_capture_is": {"not inverted": "HSE06, HISS and r²SCAN", "inverted": "DD-r²SCAN"}, "range_of_λ_among_the_hybrids_as_percent_of_its_mean": 11}, "atoms_in_HSE06": {"orbital_that_takes_the_carrier": "By Löwdin's projections at x = 0.43 and one k-point, which can make like atoms differ, it has 62% on S1 (mostly p), 18% on O1 (mostly p) and 5% on O2 (mostly p), and 0% on the half of the atoms that is furthest from the defect.", "bonds_and_near_distances_that_change_most_Å_from_+2_to_+1": ["S1–Ga1 3.404 → 2.343", "O4–Ga1 1.962 → 2.843", "Si2–O4 1.688 → 1.599", "S1–Si1 2.335 → 2.251", "O4–Si3 1.705 → 1.629", "O1–S1 1.570 → 1.632"], "columns": "atom | place at x = 0, in Å from the defect's middle | move to x = 1, in Å | moments at x = 0 and 1, in μB | Bader charges likewise", "nearest_atoms": ["S1 | -1.01 -0.97 -0.06 | 0.31 0.17 -0.10 | 0.65 0.00 | 0.60 0.05", "Ga1 | 1.15 1.66 -0.03 | -0.37 -0.64 -0.08 | 0.01 0.00 | 2.03 1.90", "Si1 | 0.80 -2.16 -0.93 | 0.03 -0.08 -0.04 | 0.02 0.00 | 3.21 3.23", "O1 | -1.07 -0.78 1.50 | 0.05 -0.01 -0.06 | 0.18 0.00 | -1.36 -1.39", "O2 | -0.57 1.78 -0.21 | 0.07 0.42 0.01 | 0.04 0.00 | -1.46 -1.49", "O3 | 1.60 0.43 1.11 | 0.12 0.43 0.23 | 0.00 0.00 | -1.50 -1.51", "O4 | 2.42 3.14 -0.27 | 0.03 0.16 -0.09 | 0.00 0.00 | -1.60 -1.68", "O5 | 2.33 1.22 -1.66 | -0.10 -0.10 0.09 | 0.00 0.00 | -1.63 -1.62", "Si2 | 3.55 2.23 -1.14 | -0.14 0.01 0.06 | 0.00 0.00 | 3.33 3.34", "Si3 | 2.40 4.52 0.73 | 0.00 0.01 -0.02 | 0.00 0.00 | 3.34 3.35"]}, "curves_in_HSE06": {"columns": "x | Q in u½Å | the cell's energy in eV above its own minimum, of Ga_Si–S_O(+2) | of Ga_Si–S_O(+1). Brackets mark a point that the curve leaves out, as one charge's electrons are changing their state there or before it, and a dash one that wasn't obtained.", "points": ["-0.45 | -3.68 | 2.650 | 5.228", "-0.35 | -2.86 | 1.437 | 3.846", "-0.25 | -2.00 | 0.629 | 2.840", "-0.15 | -1.25 | 0.222 | 2.243", "0.00 | 0.00 | 0.000 | 1.667", "0.14 | 1.16 | 0.134 | 1.422", "0.29 | 2.32 | 0.433 | 1.288", "0.43 | 3.48 | 0.762 | 1.124", "0.57 | 4.64 | 1.039 | 0.856", "0.71 | 5.80 | 1.256 | 0.498", "0.86 | 6.97 | 1.464 | 0.157", "1.00 | 8.13 | (1.743) | 0.000", "1.14 | 9.29 | (2.195) | 0.225", "1.23 | 9.98 | (2.633) | 0.628", "1.33 | 10.79 | – | 1.434", "1.42 | 11.57 | – | 2.645"]}, "host_crystal": {"primitive_cell_Å": ["4.9192 0.0000 0.0000", "-2.4596 4.2602 0.0000", "0.0000 0.0000 5.4160"], "supercell_matrix": [[-2, 1, 0], [-2, -3, 0], [2, 1, 2]], "nearest_image_Å": 13, "means_over_directions_in_r²SCAN": {"optical_permittivity": 2.4, "static_permittivity": 4.5, "mean_longitudinal_optical_phonon_meV": 124}, "masses_of_one_band_and_valley_in_HSE06": {"electron": {"density_of_states": 0.49, "harmonic_mean": 0.49}, "hole": {"density_of_states": 4.2, "harmonic_mean": 3.0}}}, "notes_on_the_results": {"notes_with_values_in_HSE06_unless_they_name_another_method": ["This Ga_Si–S_O(+2) lies 0.12 eV above the lowest that was found at that charge, and so is metastable. The level between the two charges' lowest states is at 1.39 eV from the valence band's edge.", "In Ga_Si–S_O(+2), S has left its site.", "In Ga_Si–S_O(+2), Ga has left its site.", "In Ga_Si–S_O(+1), Ga has left its site.", "In HSE06 the curves leave out one or more points at or between the minima, from where the energy or slope breaks from their trend, so barriers beyond that are less sure.", "In HSE06, DD-r²SCAN, HISS and r²SCAN an atom moves by over 0.6 Å, so one straight vibration describes the change only roughly.", "A level that involves a strongly relaxed state can depend on the cell. "]}, "run_times": ["HSE06 relaxation and search for lower electronic states in our DFT code, 4 runs (144 atoms): 20 to 28 s each on one H100.", "HSE06 in our DFT code: both charges' relaxations, the points of both curves, and the searches for lower electronic states (144 atoms): 174 s on one H100.", "HSE06 relaxation of the perfect supercell, and band edges in the primitive cell, in our DFT code (144 atoms): 15 s on one H200.", "HSE06 electron–phonon couplings with the band edges in our DFT code (144 atoms): 125 s on one H100.", "DD-r²SCAN in our DFT code: both charges' relaxations, the points of both curves, and the searches for lower electronic states (144 atoms): 227 s on one H100.", "DD-r²SCAN relaxation of the perfect supercell, and band edges in the primitive cell, in our DFT code (144 atoms): 14 s on one H200.", "HISS in our DFT code: both charges' relaxations, the points of both curves, and the searches for lower electronic states (144 atoms): 278 s on one H100.", "HISS relaxation of the perfect supercell, and band edges in the primitive cell, in our DFT code (144 atoms): 24 s on one H200.", "r²SCAN in our DFT code: both charges' relaxations, the points of both curves, and the searches for lower electronic states (144 atoms): 664 s on 32 vCPUs (AMD EPYC 9755).", "r²SCAN relaxation of the perfect supercell, and band edges in the primitive cell, in our DFT code (144 atoms): 10 s on 32 vCPUs (AMD EPYC)."]}